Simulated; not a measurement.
{"formula": "PrLuSe3", "space_group": "Cmcm", "property": "a lanthanide's 4f levels, the gap with them, and whether a valence holds", "method": {"name": "r²SCAN+U on the 4f shell, starting from the crystal as relaxed in r²SCAN+rVV10", "program": "our DFT code", "settings": {"U": 5, "valence": 3}, "run_in": "r²SCAN+U, with Pr³⁺ and U = 5 eV", "in_general": "The crystal is recalculated, unmoved, with U on the 4f electrons, their spins usually parallel, without spin–orbit coupling or multiplets. Gaps are mostly too narrow: at U = 5 eV, EuO gets 0.3 eV in its measured cell, against 0.9 measured (Steeneken, arXiv:1203.6771), and less if relaxed without U. Trivalent ions' 4f levels lie 1.5 to 2.5 eV too low against anions' states, which widens Ce³⁺'s gaps. Our DFT code or VASP gives the states and their weights on the 4f shell, and our own scripts steer the shell to its valence and read the levels from those weights.", "caveats": ["Against an anion's states this method often puts a trivalent ion's 4f levels 1.5 to 2.5 eV too low, as measured gaps show.", "The U of 5 eV was chosen here among published values, partly by the measured gaps of the lanthanides' sesquioxides, which may have included this crystal.", "Our PAW files hold the 4f electrons of Pr in the core, as those of a trivalent ion, so its 4f moments and levels are left out unless a method treats that shell by name."]}, "notes": ["Which orbitals are filled was chosen by a search in PBEsol+U, which doesn't prove that no filling is lower."], "structure": {"cell": {"a": 4.02, "b": 13.026, "c": 9.926}, "sites": [["Pr", "4c", 0, 0.2522, 0.25], ["Lu", "4a", 0, 0, 0], ["Se", "4c", 0, 0.9163, 0.25], ["Se", "8f", 0, 0.3573, 0.5613]], "relaxed_in": "r²SCAN+rVV10", "starting_structure": "a measured one from the Crystallography Open Database"}, "values": {"band_gap_with_the_4f_electrons_by_r²SCAN+U_in_eV": 0.63, "position_of_the_highest_filled_4f_level_by_r²SCAN+U_in_eV": -4.4, "position_of_the_lowest_empty_4f_level_by_r²SCAN+U_in_eV": 1.7, "whether_the_4f_shell_keeps_its_valence_in_r²SCAN+U": true}, "notes_on_the_results": {"notes": ["4f levels: our DFT code calculated the crystal again in r²SCAN+U, with U − J = 5 eV on Pr's 4f electrons, which are in the valence, without spin–orbit coupling and without moving an atom. It started Pr as Pr³⁺, 4f², with all 4f spins parallel.", "The shell keeps that count. Its empty orbitals take 0.14 electrons more, by mixing with the neighbours' states.", "The highest filled 4f level is centred 4.4 eV below the top of the filled states that are less than half 4f, and the lowest empty one 1.7 eV above that top. Against an anion's states this method often puts a trivalent ion's 4f levels 1.5 to 2.5 eV too low, as measured gaps show.", "Band gap with the 4f electrons: 0.63 eV, from states that are 1% 4f to states that are 2% 4f.", "The spin moment on Pr is 2.00 μB, and the net spin moment 2.00 μB per formula unit. By Hund's rules the free ion has an orbital moment too, which is left out here, and which opposes the spin, for J = 4 and gJ = 3.20 μB."]}, "run_times": {"this_calculation": ["Our DFT code, r²SCAN+U ground state and band edges, after a search of 4f occupations in PBEsol+U (10 atoms, 24 k-points, spin-polarised): 1.9 min on 16 vCPUs (Intel Xeon)."]}}